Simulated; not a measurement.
{"formula": "Cd12Ge17B8O58", "space_group": "P-4", "property": "relaxed structure and ground state", "method": {"name": "optB86b-vdW", "program": "VASP 6.6.1", "in_general": "The crystal is relaxed with density functional theory in VASP, a plane-wave PAW code, using optB86b-vdW, a nonlocal van der Waals functional, with spin. DFT starts from a learned potential's guess (PET-MAD or PET-OMat) where that lies near the starting structure, and from the starting structure too where the guess goes far. A few collinear magnetic orders are tried wherever a moment survives, and the relaxation keeps the starting symmetry unless such an order lowers it. All this is at 0 K, for perfectly ordered crystals, without zero-point energy, spin–orbit coupling or a Hubbard U. VASP gives the energies, forces and stresses, and our own optimiser moves the atoms and the cell, with the stress corrected for the finite cutoff."}, "structure": {"cell": {"a": 15.027, "c": 4.73}, "sites": [["Cd", "4h", 0.0104, 0.3246, 0.4857], ["Cd", "4h", 0.1069, 0.8534, 0.4894], ["Cd", "4h", 0.2462, 0.6393, 0.4977], ["Ge", "1a", 0, 0, 0], ["Ge", "4h", 0.104, 0.5141, 1.0015], ["Ge", "4h", 0.1915, 0.284, 0.0007], ["Ge", "4h", 0.2167, 0.4235, 0.499], ["Ge", "4h", 0.3556, 0.4632, 0.9928], ["B", "4h", 0.0276, 0.1849, 0.9609], ["B", "4h", 0.1185, 0.7083, 0.9743], ["O", "2g", 0, 0.5, 0.1853], ["O", "4h", 0.0229, 0.0952, 0.7968], ["O", "4h", 0.0349, 0.1787, 0.2568], ["O", "4h", 0.0511, 0.7677, 0.8485], ["O", "4h", 0.1007, 0.6188, 0.83], ["O", "4h", 0.1064, 0.2285, 0.812], ["O", "4h", 0.112, 0.4326, 0.7316], ["O", "4h", 0.1217, 0.7071, 0.2745], ["O", "4h", 0.1418, 0.3504, 0.267], ["O", "4h", 0.1869, 0.5213, 0.268], ["O", "4h", 0.2055, 0.7378, 0.8346], ["O", "4h", 0.258, 0.3298, 0.7283], ["O", "4h", 0.2809, 0.505, 0.7291], ["O", "4h", 0.313, 0.3934, 0.2622], ["O", "4h", 0.3999, 0.5582, 0.1712]], "relaxed_in": "optB86b-vdW", "starting_structure": "a measured one from the Crystallography Open Database", "before_relaxation": {"space_group": "P-4", "cell": {"a": 14.928, "c": 4.697}, "sites": [["Cd", "4h", 0.0108, 0.3253, 0.4838], ["Cd", "4h", 0.1064, 0.8537, 0.4898], ["Cd", "4h", 0.2461, 0.6383, 0.4972], ["Ge", "1a", 0, 0, 0], ["Ge", "4h", 0.1045, 0.5136, 0.9999], ["Ge", "4h", 0.192, 0.2827, 0.0009], ["Ge", "4h", 0.2168, 0.4223, 0.4981], ["Ge", "4h", 0.3553, 0.4624, 0.9927], ["B", "4h", 0.0276, 0.1849, 0.9626], ["B", "4h", 0.118, 0.7074, 0.9736], ["O", "2g", 0, 0.5, 0.1767], ["O", "4h", 0.0213, 0.0948, 0.7983], ["O", "4h", 0.0342, 0.1784, 0.2575], ["O", "4h", 0.0495, 0.7655, 0.8474], ["O", "4h", 0.1024, 0.6172, 0.8295], ["O", "4h", 0.1074, 0.2267, 0.8151], ["O", "4h", 0.1132, 0.4326, 0.7297], ["O", "4h", 0.1213, 0.706, 0.2741], ["O", "4h", 0.1432, 0.3491, 0.2665], ["O", "4h", 0.1862, 0.5193, 0.2697], ["O", "4h", 0.2052, 0.7373, 0.8346], ["O", "4h", 0.257, 0.3288, 0.7271], ["O", "4h", 0.2814, 0.5031, 0.7265], ["O", "4h", 0.3128, 0.394, 0.2634], ["O", "4h", 0.3988, 0.5584, 0.1622]]}}, "values": {"volume_Å3_per_atom": 11.24, "density_g_per_cm3": 5.59, "formation_energy_eV_per_atom": -1.826, "band_gap_eV": 1.96, "least_direct_gap_eV": 2.15, "magnetic_order": "none"}, "measured": ["The calculation began from the structure of COD 4326212 (Xu et al., Inorganic Chemistry, 2011, doi:10.1021/ic2008254)."], "notes_on_the_results": {"notes": ["Relaxed Cd₁₂Ge₁₇B₈O₅₈: space group P-4, 95 atoms in the primitive cell, 11.24 Å³ per atom, 5.59 g/cm³", "Neighbours: Cd1 has 8 O (7 at 2.26 to 2.56 and 1 at 3.00 Å) [1 more O at 3.44 Å]. Cd2 has 8 O at 2.29 to 2.81 Å. Cd3 has 7 O at 2.26 to 2.71 Å [1 more O at 3.03 Å]. Ge1, Ge2 and Ge3 have 4 O at 1.76 to 1.80 Å [GeO₄ tetrahedron, angles 103 to 122°]. Ge4 has 6 O at 1.88 to 1.93 Å [GeO₆ octahedron, angles 84 to 96°]. Ge5 has 4 O (1 at 1.77, 1 at 1.78 and 2 at 1.79 Å) [GeO₄ tetrahedron, angles 105 to 119°]. B1 and B2 have 4 O at 1.41 to 1.56 Å. O1 has 2 Ge at 1.80 Å (122° apart) and 2 Cd at 3.00 Å. O2, O5 and O6 have 1 B at 1.53 to 1.56 Å, 1 Ge at 1.76 to 1.77 Å (B–O–Ge 116 to 125°) and 2 Cd at 2.31 to 2.71 Å. O3 and O8 have 1 B at 1.41 to 1.42 Å and 3 Cd at 2.27 to 2.47 Å. O4 has 2 B at 1.47 and 1.48 Å (134° apart) and 2 Cd at 2.29 and 2.39 Å. O7, O9, O10, O12 and O13 have 2 Ge at 1.77 to 1.93 Å (119 to 122° apart) and 1 Cd at 2.26 to 2.51 Å. O11 has 1 B at 1.53 Å, 1 Ge at 1.77 Å (B–O–Ge 124°) and 2 Cd at 2.26 and 2.81 Å. O14 has 2 Ge at 1.77 and 1.88 Å (124° apart) and 1 Cd at 2.59 Å. O15 has 2 Ge at 1.78 and 1.79 Å (125° apart). The shortest Cd–B distance is 3.02 Å, Ge–Ge 3.15 Å, Cd–Cd 3.20 Å and Cd–Ge 3.27 Å.", "Formation energy: −1.826 eV per atom, from hcp Cd (space group P6_3/mmc), Ge (space group Fd-3m), α-rhombohedral B (space group R-3m) and O₂ molecules.", "Magnetism: no moments survive from a start with parallel spins.", "Band gap (optB86b-vdW): 1.96 eV, indirect, from Z to Γ. The least direct gap is 2.15 eV, at Γ."]}, "run_times": {"this_calculation": ["The learned potential PET-MAD, first guess at the structure, which DFT may not use (95 atoms): 30 s on 4 vCPUs (Intel Xeon).", "VASP, optB86b-vdW single point, 2 runs (95 atoms): 31 min (4 k-points, spin-polarised, light settings) and 67 min (20 k-points) on 32 vCPUs (Intel Xeon).", "The learned potential PET-OMat, finite-difference Hessian to precondition DFT's relaxation (95 atoms): 34 s on 4 vCPUs (Intel Xeon).", "VASP, optB86b-vdW relaxation (95 atoms, 4 k-points, 8 steps): 3.4 h on 32 vCPUs (Intel Xeon).", "VASP, optB86b-vdW single point with band energies (95 atoms, 12 k-points, bands at 91 k-points): 2.7 h on 32 vCPUs (AMD EPYC).", "Together these used 250 vCPU-hours."]}}